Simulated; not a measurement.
{"formula": "Ca2RhCuN", "space_group": "P4/mmm", "property": "Bader charges", "method": {"name": "r²SCAN, with Bader's analysis of the density", "program": "our DFT code", "known_error": "In our tests on over 100 crystals, our DFT code's and VASP's mean charges of an element differed by 0.01 e in the median, and by about 0.3 e at most, in perchlorates, where our DFT code's match a calculation with all the electrons."}, "notes": ["A Bader charge is not an oxidation state: in a salt it's usually smaller, and in an alloy it also counts how the atoms share the space.", "Our own script averages the atoms' charges, and gives any maximum of the density on a bond between two like atoms of a non-metal or metalloid to those atoms.", "Electrons between the atoms, as in an electride, count as an atom's unless the density has a maximum there."], "structure": {"cell": {"a": 4.951, "c": 3.773}, "sites": [["Ca", "2e", 0, 0.5, 0.5], ["Rh", "1a", 0, 0, 0], ["Cu", "1c", 0.5, 0.5, 0], ["N", "1b", 0, 0, 0.5]], "relaxed_in": "r²SCAN", "starting_structure": "a calculated one from the Alexandria database"}, "values": {"mean_charges_e": {"Ca": 1.38, "Rh": -0.36, "Cu": -1.0, "N": -1.39}, "mean_basin_volumes_Å3": {"Ca": 13.6, "Rh": 24.6, "Cu": 28.3, "N": 12.5}}, "ground_state": {"method": "r²SCAN", "program": "our DFT code", "energy_above_hull_meV_per_atom": 127, "magnetic_order": "none"}, "run_times": {"this_property": ["Our DFT code, r²SCAN single point with Bader charges (5 atoms, 882 k-points): 17 s on 4 vCPUs (Intel Xeon)."]}}